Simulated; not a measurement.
{"subject": "Diffusion of C in place of N, with one N vacancy, along the (10-11) twin boundary of TaN (WC type)", "series": ["Vacancies, alone or with a guest, diffusing along the (10-11) twin boundary of TaN (WC type), in which the moving element changes", "Diffusion of C in place of N, with one N vacancy, along grain boundaries of TaN (WC type), in which the boundary changes"], "method": "Plane-wave PAW r²SCAN, at a cutoff of 510 eV, with no spin–orbit coupling, zero-point energy, tunnelling or entropy. The periodic cell has 256 sites and one defect, 9.7 Å from its images. Its size is fixed, as are the atoms at its second boundary, 15.5 Å away. The perfect crystal's cell has 128 sites, and meshes that are about as dense. A learned potential proposed the defect's forms and the hops between them, some of several atoms at once, within about 4.5 Å of the boundary. An optimiser of ours then relaxed on r²SCAN's forces the forms that might be lowest, and the forms and saddles of the lowest routes, aiming at 0.03 eV/Å, on 4 k-points and with a Gaussian smearing of 0.25 eV. Those runs had no spin. It passed by those of the host's hops that the potential, corrected by the case's DFT results, put about 0.3 eV or more under their route's top. For some lesser hop it found only a path that stays under the route's top, and no saddle. Hops in which atoms pass from site to site in a ring round the cell were left out. Each relaxed hop was traced from end to end, in steps that move no atom by more than about 1 Å, so a short one may have no points but its ends and its top. No frequencies were calculated. Each energy is a single point on 21 k-points, with a search for lower electronic states, extrapolated from a smearing of 0.15 eV. There the program solves a few k-points and interpolates to the rest, and the search's trials take a coarser mesh. The other methods are such single points on r²SCAN's deciding structures, on 21 k-points, scaled to their own volume of TaN: PBEsol (480 eV, lengths × 0.9954) and RPBE (480 eV, lengths × 1.0098). Lengths, charges and moments are r²SCAN's. A route is a chain of hops that carries C on without end, at least partly along the named direction, and its migration barrier is its highest point over that defect's lowest form. A guest and its vacancy or extra atom travel together, within about half the cell's width, so routes on which they part are left out. Of the host's atoms only N was sent from site to site, so forms and routes with antisites weren't sought, though any that turned up count. They could raise or lower the barrier. Each migration barrier counts from the lowest state in its own cell, so where the boundary binds the mover it can have a higher one than the crystal and still carry more.", "known_errors": "In random cases without a gap, a second search, twice as hard and on another potential, changed the easiest direction's value by 0.03 eV on average (2% of the mean value), and by over 0.1 eV in 4 of 32, and the other direction's by 0.02 eV on average (1% of the mean value), and by over 0.1 eV in 3 of 32. In tests, mostly of metals' grain boundaries, a new search in a cell of about twice the area changed the easiest direction's value by 0.15 eV on average (8% of the mean value), and by over 0.1 eV in 7 of 12, and the other direction's by 0.13 eV on average (6% of the mean value), and by over 0.1 eV in 3 of 11. One ordered boundary or interface at 0 K isn't a real one, which is more disordered and has many routes.", "lab_check": "Too few measurements could be compared to pass or fail our migration barriers in conducting compounds. The mean error of r²SCAN was 1.56 eV for 3 loosely measured activation energies of guests in films of TiN (205% of their size, with all of ours too high). Such measurements disagree widely, and a film may have open gaps between its grains.", "clean_boundary": {"method": "r²SCAN", "crystal": "WC type", "disorientation_deg": 82.79, "energy_J_m2": 1.628, "excess_volume_A": 0.28, "work_of_separation_J_m2": 4.86, "roomiest_hole_radius_A": 2.07, "roomiest_hole_radius_in_the_bulk_A": 1.84, "repeat_in_coincidence_cells": 1, "found_by": "A search of 859 trials on interatomic potentials, ranked by the learned PET-MAD, varied the grains' slide, the boundary's number of atoms and its repeat, at the crystal's composition. r²SCAN relaxed the lowest candidates, and this is the lowest of those that ended soundly, or the simplest that ties with it."}, "in_the_perfect_crystal": [{"defect": "C in place of N, with one N vacancy", "searched": {"PET-MAD": {"starts": 41, "forms": 10, "paths": 47}, "r²SCAN": {"forms": 8, "paths": 6}}, "forms": [{"form": "A", "C": {"neighbours_A": {"Ta": [2.22, 2.22, 2.22, 2.22, 2.23, 2.23]}, "next_atom_beyond_those_A": 2.89, "Voronoi_volume_A3": 11.0, "from_the_nearest_N_site_A": 0.03, "Bader_charge_e": -1.77}, "emptiest_N_site_before_it_was_emptied": {"neighbours_A": {"Ta": [2.23, 2.23, 2.23, 2.23, 2.23, 2.23]}, "next_atom_beyond_those_A": 2.88, "Voronoi_volume_A3": 10.8}, "nearest_atom_to_that_site_now_A": 2.24, "C_to_that_A": 2.91, "over_the_lowest_form_eV": {"r²SCAN": 0.0}}, {"form": "B", "C": {"neighbours_A": {"Ta": [2.21, 2.22, 2.22, 2.22, 2.22, 2.23]}, "next_atom_beyond_those_A": 2.89, "Voronoi_volume_A3": 10.7, "from_the_nearest_N_site_A": 0.0, "Bader_charge_e": -1.74}, "emptiest_N_site_before_it_was_emptied": {"neighbours_A": {"Ta": [2.23, 2.23, 2.23, 2.23, 2.23, 2.23]}, "next_atom_beyond_those_A": 2.88, "Voronoi_volume_A3": 10.8}, "nearest_atom_to_that_site_now_A": 2.24, "C_to_that_A": 4.12, "over_the_lowest_form_eV": {"r²SCAN": 0.03}}, {"form": "C", "C": {"neighbours_A": {"Ta": [2.22, 2.22, 2.22, 2.22, 2.22, 2.23]}, "next_atom_beyond_those_A": 2.89, "Voronoi_volume_A3": 10.8, "from_the_nearest_N_site_A": 0.0, "Bader_charge_e": -1.75}, "emptiest_N_site_before_it_was_emptied": {"neighbours_A": {"Ta": [2.23, 2.23, 2.23, 2.23, 2.23, 2.23]}, "next_atom_beyond_those_A": 2.88, "Voronoi_volume_A3": 10.8}, "nearest_atom_to_that_site_now_A": 2.24, "C_to_that_A": 5.87, "over_the_lowest_form_eV": {"r²SCAN": 0.05}}, {"form": "D", "C": {"neighbours_A": {"Ta": [2.22, 2.22, 2.22, 2.22, 2.22, 2.22]}, "next_atom_beyond_those_A": 2.89, "Voronoi_volume_A3": 10.8, "from_the_nearest_N_site_A": 0.0, "Bader_charge_e": -1.76}, "emptiest_N_site_before_it_was_emptied": {"neighbours_A": {"Ta": [2.23, 2.23, 2.23, 2.23, 2.23, 2.23]}, "next_atom_beyond_those_A": 2.88, "Voronoi_volume_A3": 10.8}, "nearest_atom_to_that_site_now_A": 2.24, "C_to_that_A": 5.09, "over_the_lowest_form_eV": {"r²SCAN": 0.07}}], "main_hops": [{"hop": 1, "between_forms": ["A", "A"], "atoms_that_move_A": [["C", 2.89]], "C_at_the_top": {"neighbours_A": {"Ta": [2.07, 2.07, 2.23, 2.23, 2.45, 2.45], "N": [2.2]}, "next_atom_beyond_those_A": 3.13, "Voronoi_volume_A3": 11.2, "Bader_charge_e": -1.83}, "top_over_its_two_ends_eV": {"r²SCAN": [4.22, 4.22]}, "top_over_the_lowest_form_eV": {"r²SCAN": 4.22}}, {"hop": 2, "between_forms": ["C", "one that isn't listed"], "atoms_that_move_A": [["N", 2.91]], "N_at_the_top": {"neighbours_A": {"Ta": [2.04, 2.04, 2.23, 2.23, 2.47, 2.48], "N": [2.25]}, "next_atom_beyond_those_A": 3.05, "Voronoi_volume_A3": 11.2, "Bader_charge_e": -1.74}, "top_over_the_lowest_form_eV": {"r²SCAN": 4.52}}, {"hop": 3, "between_forms": ["C", "D"], "atoms_that_move_A": [["N", 2.91]], "N_at_the_top": {"neighbours_A": {"Ta": [2.04, 2.04, 2.23, 2.23, 2.47, 2.47], "N": [2.24]}, "next_atom_beyond_those_A": 3.06, "Voronoi_volume_A3": 11.2, "Bader_charge_e": -1.73}, "top_over_its_two_ends_eV": {"r²SCAN": [4.51, 4.48]}, "top_over_the_lowest_form_eV": {"r²SCAN": 4.56}}], "lowest_route_in_any_direction": {"hops_in_a_repeat": 7, "repeat_A": 2.93, "highest_hop": 3, "migration_barrier_eV": {"r²SCAN": 4.56, "PBEsol": 4.08, "RPBE": 3.98}}}], "at_the_boundary": [{"defect": "C in place of N, with one N vacancy", "searched": {"PET-MAD": {"starts": 88, "forms": 124, "paths": 766}, "r²SCAN": {"forms": 29, "paths": 11, "further_tops_looked_at": 6}}, "forms": [{"form": "A", "C": {"height_A": 1.38, "neighbours_A": {"Ta": [2.18, 2.23, 2.25, 2.25, 2.25, 2.39]}, "next_atom_beyond_those_A": 2.9, "Voronoi_volume_A3": 11.6, "from_the_nearest_N_site_A": 0.07, "Bader_charge_e": -1.77}, "emptiest_N_site_before_it_was_emptied": {"height_A": 0.88, "neighbours_A": {"Ta": [2.06, 2.08, 2.13, 2.13, 2.31]}, "next_atom_beyond_those_A": 2.71, "Voronoi_volume_A3": 11.1}, "nearest_atom_to_that_site_now_A": 2.03, "C_to_that_A": 4.54, "over_the_lowest_form_eV": {"r²SCAN": 0.0}}, {"form": "B", "C": {"height_A": 1.35, "neighbours_A": {"Ta": [2.17, 2.24, 2.24, 2.25, 2.26, 2.33]}, "next_atom_beyond_those_A": 2.92, "Voronoi_volume_A3": 11.5, "from_the_nearest_N_site_A": 0.09, "Bader_charge_e": -1.8}, "emptiest_N_site_before_it_was_emptied": {"height_A": 0.88, "neighbours_A": {"Ta": [2.06, 2.08, 2.13, 2.13, 2.31]}, "next_atom_beyond_those_A": 2.71, "Voronoi_volume_A3": 11.1}, "nearest_atom_to_that_site_now_A": 2.03, "C_to_that_A": 2.93, "over_the_lowest_form_eV": {"r²SCAN": 0.02}}, {"form": "C", "C": {"height_A": 1.38, "neighbours_A": {"Ta": [2.17, 2.24, 2.24, 2.25, 2.25, 2.4]}, "next_atom_beyond_those_A": 2.9, "Voronoi_volume_A3": 11.6, "from_the_nearest_N_site_A": 0.07, "Bader_charge_e": -1.78}, "emptiest_N_site_before_it_was_emptied": {"height_A": 0.88, "neighbours_A": {"Ta": [2.06, 2.08, 2.13, 2.13, 2.31]}, "next_atom_beyond_those_A": 2.71, "Voronoi_volume_A3": 11.1}, "nearest_atom_to_that_site_now_A": 2.02, "C_to_that_A": 5.55, "over_the_lowest_form_eV": {"r²SCAN": 0.07}}, {"form": "D", "C": {"height_A": 1.4, "neighbours_A": {"Ta": [2.17, 2.23, 2.24, 2.25, 2.25, 2.42]}, "next_atom_beyond_those_A": 2.9, "Voronoi_volume_A3": 11.8, "from_the_nearest_N_site_A": 0.04, "Bader_charge_e": -1.79}, "emptiest_N_site_before_it_was_emptied": {"height_A": 1.44, "neighbours_A": {"Ta": [2.16, 2.2, 2.2, 2.27, 2.27, 2.48]}, "next_atom_beyond_those_A": 2.85, "Voronoi_volume_A3": 11.6}, "nearest_atom_to_that_site_now_A": 2.19, "C_to_that_A": 2.92, "over_the_lowest_form_eV": {"r²SCAN": 0.08}}, {"form": "E", "C": {"height_A": 0.87, "neighbours_A": {"Ta": [2.05, 2.09, 2.15, 2.16, 2.28]}, "next_atom_beyond_those_A": 2.76, "Voronoi_volume_A3": 11.3, "from_the_nearest_N_site_A": 0.06, "Bader_charge_e": -1.77}, "emptiest_N_site_before_it_was_emptied": {"height_A": 1.44, "neighbours_A": {"Ta": [2.16, 2.2, 2.2, 2.27, 2.27, 2.48]}, "next_atom_beyond_those_A": 2.85, "Voronoi_volume_A3": 11.6}, "nearest_atom_to_that_site_now_A": 2.17, "C_to_that_A": 2.98, "over_the_lowest_form_eV": {"r²SCAN": 0.74}}, {"form": "F", "C": {"height_A": 0.72, "neighbours_A": {"Ta": [2.18, 2.18, 2.19, 2.27, 2.27, 2.32], "N": [2.57]}, "next_atom_beyond_those_A": 2.96, "Voronoi_volume_A3": 11.7, "from_the_nearest_N_site_A": 1.75, "Bader_charge_e": -1.92}, "emptiest_N_site_before_it_was_emptied": {"height_A": 1.44, "neighbours_A": {"Ta": [2.16, 2.2, 2.2, 2.27, 2.27, 2.48]}, "next_atom_beyond_those_A": 2.85, "Voronoi_volume_A3": 11.6}, "nearest_atom_to_that_site_now_A": 1.75, "C_to_that_A": 1.75, "over_the_lowest_form_eV": {"r²SCAN": 1.85}}, {"form": "G", "C": {"height_A": 1.39, "neighbours_A": {"Ta": [2.17, 2.23, 2.25, 2.25, 2.25, 2.41]}, "next_atom_beyond_those_A": 2.91, "Voronoi_volume_A3": 11.9, "from_the_nearest_N_site_A": 0.06, "Bader_charge_e": -1.79}, "emptiest_N_site_before_it_was_emptied": {"height_A": 1.44, "neighbours_A": {"Ta": [2.16, 2.2, 2.2, 2.27, 2.27, 2.48]}, "next_atom_beyond_those_A": 2.85, "Voronoi_volume_A3": 11.6}, "nearest_atom_to_that_site_now_A": 2.21, "C_to_that_A": 2.9, "host_atoms_well_off_their_sites": 1, "over_the_lowest_form_eV": {"r²SCAN": 2.44}}], "main_hops": [{"hop": 1, "between_forms": ["D", "F"], "atoms_that_move_A": [["C", 1.72]], "C_at_the_top": {"height_A": 0.86, "neighbours_A": {"Ta": [2.09, 2.16, 2.19, 2.21, 2.45, 2.62], "N": [2.61]}, "next_atom_beyond_those_A": 2.96, "Voronoi_volume_A3": 12.2, "Bader_charge_e": -1.89}, "top_over_its_two_ends_eV": {"r²SCAN": [1.94, 0.17]}, "top_over_the_lowest_form_eV": {"r²SCAN": 2.01}}, {"hop": 2, "between_forms": ["D", "G"], "atoms_that_move_A": [["N", 2.13]], "N_at_the_top": {"height_A": 0.43, "neighbours_A": {"Ta": [1.97, 2.0]}, "next_atom_beyond_those_A": 2.31, "Voronoi_volume_A3": 11.5, "Bader_charge_e": -1.61}, "top_over_its_two_ends_eV": {"r²SCAN": [2.8, 0.44]}, "top_over_the_lowest_form_eV": {"r²SCAN": 2.88}}, {"hop": 3, "between_forms": ["G", "A"], "atoms_that_move_A": [["N", 2.25]], "N_at_the_top": {"height_A": 0.56, "neighbours_A": {"Ta": [2.0, 2.03, 2.32, 2.43, 2.47, 2.51], "N": [2.35, 2.54]}, "next_atom_beyond_those_A": 3.04, "Voronoi_volume_A3": 11.5, "Bader_charge_e": -1.67}, "top_over_its_two_ends_eV": {"r²SCAN": [0.57, 3.0]}, "top_over_the_lowest_form_eV": {"r²SCAN": 3.0}}, {"hop": 4, "between_forms": ["E", "B"], "atoms_that_move_A": [["C", 2.92]], "C_at_the_top": {"height_A": 0.07, "neighbours_A": {"Ta": [1.95, 1.99, 2.21, 2.32]}, "next_atom_beyond_those_A": 2.66, "Voronoi_volume_A3": 12.6, "Bader_charge_e": -1.7}, "top_over_its_two_ends_eV": {"r²SCAN": [3.98, 4.7]}, "top_over_the_lowest_form_eV": {"r²SCAN": 4.72}}], "lowest_route_along_[1-210]": {"hops_in_a_repeat": 10, "repeat_A": {"[1-210]": 2.94, "[10-1-2]": 0.0}, "highest_hop": 3, "migration_barrier_eV": {"r²SCAN": 3.0, "PBEsol": 2.73, "RPBE": 2.6}}, "lowest_route_along_[10-1-2]": {"hops_in_a_repeat": 13, "repeat_A": {"[1-210]": 1.47, "[10-1-2]": 3.85}, "highest_hop": 4, "migration_barrier_eV": {"r²SCAN": 4.72, "PBEsol": 4.69, "RPBE": 4.34}}}], "result": {"in the perfect crystal": {"migration_barrier_eV": {"r²SCAN": 4.56, "PBEsol": 4.08, "RPBE": 3.98}}, "along [1-210]": {"migration_barrier_eV": {"r²SCAN": 3.0, "PBEsol": 2.73, "RPBE": 2.6}}, "along [10-1-2]": {"migration_barrier_eV": {"r²SCAN": 4.72, "PBEsol": 4.69, "RPBE": 4.34}}, "segregation_energy_eV_negative_if_bound": {"r²SCAN": -1.17, "PBEsol": -1.29, "RPBE": -1.07}, "easiest_top_over_the_lowest_state_in_the_perfect_crystal_eV": {"r²SCAN": 1.83, "PBEsol": 1.43, "RPBE": 1.53}, "easiest_direction_less_the_perfect_crystal_eV": {"r²SCAN": -1.55, "PBEsol": -1.35, "RPBE": -1.38}, "agreement": "The methods agree on the sign. In r²SCAN, PBEsol and RPBE the migration barrier is lower along the boundary. They span 0.20 eV, or 13% of the largest.", "with_the_segregation_energy_counted": {"about": "That difference plus the segregation energy is the change in the activation energy of the flux that this defect carries, while it's dilute and in equilibrium with the perfect crystal. A strongly bound one soon fills its sites, and then gains less. Another defect may carry more.", "easiest_direction_less_the_perfect_crystal_eV": {"r²SCAN": -2.72, "PBEsol": -2.64, "RPBE": -2.45}, "agreement": "The methods agree on the sign. In r²SCAN, PBEsol and RPBE that flux has a lower activation energy along the boundary. They span 0.27 eV, or 10% of the largest."}, "log10_rates": {"about": "The common logarithm of (kT/h) exp(−E/kT), per second, with that migration barrier as E. The prefactor is assumed, and entropies and correlation are left out, so it may be off by a few powers of ten. It's for a defect that is already there.", "at_100_C": {"easiest direction": {"r²SCAN": -27.6, "PBEsol": -24.0, "RPBE": -22.2, "spread": 5.4}, "perfect crystal": {"r²SCAN": -48.7, "PBEsol": -42.2, "RPBE": -40.9, "spread": 7.8}}, "at_400_C": {"easiest direction": {"r²SCAN": -9.3, "PBEsol": -7.3, "RPBE": -6.3, "spread": 3.0}, "perfect crystal": {"r²SCAN": -21.0, "PBEsol": -17.4, "RPBE": -16.7, "spread": 4.3}}}}, "structures": {"of": "C in place of N, with one N vacancy, at the boundary, relaxed in r²SCAN", "cell_A": [[5.873, 7.6913, 0.0], [-5.873, 7.6913, 0.0], [0.0, 0.0, 31.0727]], "boundary_at_z_A": 15.54, "symbols": "Ta Ta Ta Ta Ta Ta Ta Ta Ta Ta Ta Ta Ta Ta Ta Ta N N N N N N N N N N N N N N N N Ta Ta Ta Ta Ta Ta Ta Ta Ta Ta Ta Ta Ta Ta Ta Ta Ta Ta Ta Ta Ta Ta Ta Ta Ta Ta Ta Ta Ta Ta Ta Ta Ta Ta Ta Ta Ta Ta Ta Ta Ta Ta Ta Ta Ta Ta Ta Ta Ta Ta Ta Ta Ta Ta Ta Ta Ta Ta Ta Ta Ta Ta Ta Ta Ta Ta Ta Ta Ta Ta Ta Ta Ta Ta Ta Ta Ta Ta Ta Ta Ta Ta Ta Ta Ta Ta Ta Ta Ta Ta Ta Ta Ta Ta Ta Ta Ta Ta Ta Ta Ta Ta Ta Ta Ta Ta Ta Ta Ta Ta Ta Ta N N N N N N N N N N N N N N N N N N N N N N N N N N N N N N N N N N N N N N N N N N N N N N N N N N N N N N N N N N N N N N N N N N N N N N N N N N N N N N N N N N N N N N N N N N N N N N N N N N N N N N N N N N N N N N C", "lowest_form_A": [[2.2, 0.92, 1.12], [-0.73, 2.7, 30.06], [0.73, 4.76, 1.12], [-2.2, 6.55, 30.06], [-0.73, 8.61, 1.12], [-3.67, 10.39, 30.06], [3.67, 4.76, 1.12], [0.73, 6.55, 30.06], [2.2, 8.61, 1.12], [-0.73, 10.39, 30.06], [0.73, 12.45, 1.12], [-2.2, 14.24, 30.06], [5.14, 8.61, 1.12], [2.2, 10.39, 30.06], [3.67, 12.45, 1.12], [0.73, 14.24, 30.06], [-0.73, 3.06, 1.44], [2.2, 0.39, 30.19], [-2.2, 6.9, 1.44], [0.73, 4.24, 30.19], [-3.67, 10.75, 1.44], [-0.73, 8.08, 30.19], [0.73, 6.9, 1.44], [3.67, 4.24, 30.19], [-0.73, 10.75, 1.44], [2.2, 8.08, 30.19], [-2.2, 14.59, 1.44], [0.73, 11.93, 30.19], [2.2, 10.75, 1.44], [5.14, 8.08, 30.19], [0.73, 14.59, 1.44], [3.67, 11.93, 30.19], [0.73, 2.59, 3.02], [0.73, 0.43, 4.94], [-0.73, 2.11, 6.85], [0.73, 3.78, 8.76], [0.74, 1.62, 10.67], [-0.74, 3.29, 12.59], [2.2, 1.1, 14.54], [-0.74, 2.99, 16.63], [0.73, 1.28, 18.53], [0.74, 3.44, 20.47], [2.2, 1.74, 22.38], [0.74, 0.06, 24.29], [0.73, 2.22, 26.2], [2.2, 0.52, 28.11], [-0.73, 6.43, 3.02], [-0.73, 4.27, 4.94], [-2.2, 5.95, 6.85], [-0.73, 7.63, 8.76], [-0.73, 5.46, 10.68], [-2.2, 7.14, 12.58], [0.73, 4.93, 14.57], [-2.21, 6.83, 16.65], [-0.73, 5.13, 18.54], [-0.73, 7.28, 20.47], [0.73, 5.59, 22.38], [-0.73, 3.9, 24.29], [-0.73, 6.06, 26.2], [0.73, 4.36, 28.11], [-2.2, 10.28, 3.02], [-2.2, 8.12, 4.94], [-3.67, 9.8, 6.85], [-2.2, 11.48, 8.76], [-2.2, 9.31, 10.67], [-3.68, 11.0, 12.58], [-0.73, 8.81, 14.51], [-3.69, 10.67, 16.65], [-2.2, 8.97, 18.54], [-2.2, 11.13, 20.47], [-0.73, 9.44, 22.38], [-2.2, 7.75, 24.29], [-2.2, 9.91, 26.2], [-0.73, 8.21, 28.11], [2.2, 6.43, 3.02], [2.2, 4.27, 4.94], [0.73, 5.95, 6.85], [2.2, 7.63, 8.76], [2.2, 5.46, 10.67], [0.73, 7.14, 12.58], [3.67, 4.97, 14.52], [0.75, 6.81, 16.66], [2.2, 5.13, 18.55], [2.2, 7.28, 20.47], [3.67, 5.59, 22.38], [2.2, 3.9, 24.29], [2.2, 6.06, 26.2], [3.67, 4.36, 28.11], [0.73, 10.28, 3.02], [0.73, 8.12, 4.94], [-0.73, 9.8, 6.85], [0.74, 11.48, 8.76], [0.74, 9.31, 10.67], [-0.73, 11.0, 12.58], [2.21, 8.81, 14.52], [-0.72, 10.65, 16.65], [0.74, 8.97, 18.55], [0.74, 11.13, 20.47], [2.2, 9.44, 22.38], [0.74, 7.75, 24.29], [0.74, 9.91, 26.2], [2.2, 8.21, 28.11], [-0.73, 14.12, 3.02], [-0.73, 11.96, 4.94], [-2.2, 13.64, 6.85], [-0.73, 15.32, 8.76], [-0.73, 13.15, 10.66], [-2.2, 14.84, 12.57], [0.73, 12.66, 14.52], [-2.2, 14.49, 16.65], [-0.73, 12.82, 18.55], [-0.73, 14.97, 20.47], [0.74, 13.28, 22.38], [-0.73, 11.59, 24.29], [-0.73, 13.75, 26.2], [0.73, 12.05, 28.11], [3.67, 10.28, 3.02], [3.67, 8.12, 4.94], [2.2, 9.8, 6.85], [3.67, 11.48, 8.76], [3.67, 9.31, 10.67], [2.21, 11.0, 12.58], [5.13, 8.82, 14.51], [2.22, 10.66, 16.64], [3.68, 8.97, 18.54], [3.67, 11.13, 20.46], [5.14, 9.44, 22.38], [3.67, 7.75, 24.29], [3.67, 9.91, 26.2], [5.14, 8.21, 28.11], [2.2, 14.12, 3.02], [2.2, 11.96, 4.94], [0.74, 13.64, 6.85], [2.2, 15.32, 8.76], [2.2, 13.16, 10.67], [0.73, 14.84, 12.57], [3.69, 12.63, 14.57], [0.73, 14.52, 16.64], [2.2, 12.82, 18.54], [2.2, 14.97, 20.47], [3.67, 13.28, 22.38], [2.2, 11.59, 24.29], [2.2, 13.75, 26.2], [3.67, 12.05, 28.11], [2.2, 0.94, 3.37], [0.73, 2.63, 5.26], [0.74, 0.46, 7.17], [-0.73, 2.14, 9.08], [2.2, -0.02, 10.99], [0.72, 1.66, 12.92], [-0.74, 2.93, 18.86], [0.74, 1.23, 20.79], [0.73, 3.39, 22.7], [2.2, 1.7, 24.61], [-0.73, 3.85, 26.52], [0.73, 2.16, 28.45], [0.73, 4.79, 3.37], [-0.73, 6.48, 5.26], [-0.73, 4.31, 7.17], [-2.2, 5.99, 9.08], [0.73, 3.82, 10.99], [-0.73, 5.49, 12.94], [-2.18, 7.24, 14.65], [0.73, 4.67, 16.93], [-2.19, 6.77, 18.9], [-0.73, 5.08, 20.79], [-0.73, 7.23, 22.7], [0.74, 5.54, 24.61], [-2.2, 7.7, 26.52], [-0.73, 6.01, 28.45], [-0.73, 8.64, 3.37], [-2.2, 10.32, 5.26], [-2.2, 8.15, 7.17], [-3.67, 9.83, 9.08], [-0.73, 7.67, 10.99], [-2.2, 9.34, 12.92], [-3.63, 11.11, 14.65], [-0.72, 8.51, 16.96], [-3.67, 10.63, 18.9], [-2.2, 8.92, 20.79], [-2.2, 11.08, 22.7], [-0.73, 9.39, 24.61], [-3.67, 11.54, 26.52], [-2.2, 9.86, 28.45], [3.67, 4.79, 3.37], [2.2, 6.48, 5.26], [2.2, 4.31, 7.17], [0.73, 5.99, 9.08], [3.67, 3.82, 10.99], [2.21, 5.5, 12.91], [0.74, 7.26, 14.66], [3.68, 4.67, 16.97], [0.74, 6.77, 18.9], [2.2, 5.08, 20.79], [2.2, 7.23, 22.7], [3.67, 5.54, 24.61], [0.74, 7.7, 26.52], [2.2, 6.01, 28.45], [2.2, 8.64, 3.37], [0.73, 10.32, 5.26], [0.73, 8.15, 7.17], [-0.73, 9.83, 9.08], [2.2, 7.67, 10.99], [0.74, 9.35, 12.91], [-0.73, 11.12, 14.65], [2.21, 8.51, 16.96], [-0.73, 10.62, 18.9], [0.74, 8.92, 20.79], [0.74, 11.08, 22.7], [2.2, 9.39, 24.61], [-0.73, 11.54, 26.52], [0.73, 9.86, 28.45], [0.73, 12.48, 3.37], [-0.73, 14.17, 5.26], [-0.73, 12.0, 7.17], [-2.2, 13.68, 9.08], [0.74, 11.52, 10.98], [-0.74, 13.2, 12.9], [-2.2, 14.96, 14.65], [0.74, 12.35, 16.96], [-2.2, 14.46, 18.9], [-0.73, 12.77, 20.79], [-0.73, 14.92, 22.7], [0.74, 13.24, 24.61], [-2.2, 15.39, 26.52], [-0.73, 13.7, 28.45], [5.14, 8.64, 3.37], [3.67, 10.32, 5.26], [3.67, 8.15, 7.17], [2.2, 9.83, 9.08], [5.14, 7.67, 10.98], [3.68, 9.35, 12.91], [2.17, 11.13, 14.65], [5.12, 8.49, 16.95], [2.2, 10.62, 18.89], [3.67, 8.93, 20.78], [3.67, 11.08, 22.7], [5.14, 9.39, 24.61], [2.2, 11.54, 26.52], [3.67, 9.86, 28.45], [3.67, 12.48, 3.37], [2.2, 14.17, 5.26], [2.2, 12.0, 7.17], [0.74, 13.68, 9.08], [3.68, 11.51, 10.99], [2.2, 13.19, 12.9], [0.72, 14.94, 14.64], [3.67, 12.36, 16.92], [0.73, 14.46, 18.9], [2.2, 12.77, 20.79], [2.2, 14.92, 22.7], [3.67, 13.24, 24.61], [0.73, 15.39, 26.52], [2.2, 13.7, 28.45], [2.2, 0.82, 16.91]], "top_of_the_easiest_route_A": [[2.2, 0.92, 1.12], [-0.73, 2.7, 30.06], [0.73, 4.76, 1.12], [-2.2, 6.55, 30.06], [-0.73, 8.61, 1.12], [-3.67, 10.39, 30.06], [3.67, 4.76, 1.12], [0.73, 6.55, 30.06], [2.2, 8.61, 1.12], [-0.73, 10.39, 30.06], [0.73, 12.45, 1.12], [-2.2, 14.24, 30.06], [5.14, 8.61, 1.12], [2.2, 10.39, 30.06], [3.67, 12.45, 1.12], [0.73, 14.24, 30.06], [-0.73, 3.06, 1.44], [2.2, 0.39, 30.19], [-2.2, 6.9, 1.44], [0.73, 4.24, 30.19], [-3.67, 10.75, 1.44], [-0.73, 8.08, 30.19], [0.73, 6.9, 1.44], [3.67, 4.24, 30.19], [-0.73, 10.75, 1.44], [2.2, 8.08, 30.19], [-2.2, 14.59, 1.44], [0.73, 11.93, 30.19], [2.2, 10.75, 1.44], [5.14, 8.08, 30.19], [0.73, 14.59, 1.44], [3.67, 11.93, 30.19], [0.73, 2.58, 3.02], [0.73, 0.42, 4.94], [-0.75, 2.09, 6.85], [0.72, 3.77, 8.75], [0.71, 1.6, 10.67], [-0.76, 3.28, 12.57], [2.19, 1.09, 14.54], [-0.7, 2.97, 16.65], [0.77, 1.3, 18.55], [0.76, 3.46, 20.47], [2.22, 1.76, 22.38], [0.75, 0.07, 24.3], [0.74, 2.22, 26.2], [2.21, 0.52, 28.11], [-0.74, 6.43, 3.02], [-0.74, 4.26, 4.94], [-2.22, 5.94, 6.85], [-0.75, 7.61, 8.75], [-0.76, 5.43, 10.65], [-2.23, 7.11, 12.55], [0.72, 4.95, 14.53], [-2.23, 6.82, 16.63], [-0.71, 5.16, 18.53], [-0.71, 7.31, 20.46], [0.75, 5.61, 22.38], [-0.72, 3.92, 24.29], [-0.72, 6.07, 26.2], [0.74, 4.37, 28.11], [-2.21, 10.28, 3.02], [-2.21, 8.11, 4.94], [-3.68, 9.78, 6.85], [-2.22, 11.46, 8.76], [-2.22, 9.29, 10.66], [-3.68, 10.98, 12.58], [-0.75, 8.76, 14.42], [-3.61, 10.68, 16.66], [-2.19, 8.98, 18.55], [-2.18, 11.15, 20.47], [-0.72, 9.45, 22.38], [-2.19, 7.76, 24.29], [-2.19, 9.91, 26.2], [-0.73, 8.21, 28.11], [2.2, 6.43, 3.02], [2.19, 4.26, 4.94], [0.72, 5.94, 6.85], [2.19, 7.61, 8.76], [2.19, 5.44, 10.66], [0.72, 7.1, 12.54], [3.68, 4.92, 14.57], [0.75, 6.93, 16.61], [2.21, 5.17, 18.54], [2.22, 7.3, 20.48], [3.69, 5.61, 22.38], [2.22, 3.92, 24.29], [2.21, 6.07, 26.2], [3.68, 4.37, 28.11], [0.73, 10.28, 3.02], [0.73, 8.11, 4.94], [-0.75, 9.78, 6.85], [0.72, 11.46, 8.76], [0.72, 9.29, 10.66], [-0.76, 10.96, 12.58], [2.15, 8.78, 14.54], [-0.69, 10.79, 16.62], [0.76, 9.01, 18.53], [0.76, 11.15, 20.47], [2.22, 9.46, 22.38], [0.75, 7.76, 24.29], [0.74, 9.91, 26.2], [2.21, 8.21, 28.11], [-0.74, 14.12, 3.02], [-0.74, 11.95, 4.94], [-2.21, 13.63, 6.85], [-0.75, 15.3, 8.76], [-0.75, 13.13, 10.68], [-2.22, 14.81, 12.58], [0.7, 12.65, 14.57], [-2.17, 14.52, 16.67], [-0.71, 12.86, 18.57], [-0.71, 14.99, 20.49], [0.75, 13.3, 22.39], [-0.72, 11.6, 24.29], [-0.72, 13.76, 26.2], [0.74, 12.06, 28.11], [3.67, 10.28, 3.02], [3.66, 8.11, 4.94], [2.19, 9.78, 6.85], [3.65, 11.46, 8.76], [3.65, 9.29, 10.67], [2.16, 10.98, 12.59], [5.1, 8.8, 14.51], [2.26, 10.64, 16.68], [3.73, 8.99, 18.59], [3.7, 11.15, 20.48], [5.16, 9.46, 22.39], [3.68, 7.76, 24.29], [3.68, 9.91, 26.2], [5.14, 8.21, 28.11], [2.2, 14.12, 3.02], [2.19, 11.95, 4.94], [0.72, 13.63, 6.85], [2.18, 15.3, 8.76], [2.18, 13.13, 10.66], [0.7, 14.82, 12.58], [3.64, 12.64, 14.51], [0.76, 14.54, 16.66], [2.23, 12.84, 18.56], [2.23, 14.99, 20.48], [3.69, 13.3, 22.38], [2.22, 11.61, 24.29], [2.21, 13.76, 26.2], [3.68, 12.06, 28.11], [2.2, 0.94, 3.37], [0.72, 2.62, 5.26], [0.72, 0.45, 7.17], [-0.75, 2.12, 9.08], [2.18, -0.04, 10.98], [0.71, 1.63, 12.92], [-0.76, 3.41, 14.66], [-0.7, 2.96, 18.9], [0.76, 1.25, 20.8], [0.75, 3.4, 22.7], [2.22, 1.71, 24.61], [-0.72, 3.86, 26.52], [0.74, 2.17, 28.45], [0.73, 4.79, 3.37], [-0.74, 6.47, 5.26], [-0.75, 4.29, 7.17], [-2.22, 5.97, 9.07], [0.71, 3.8, 10.98], [-0.76, 5.46, 12.88], [-2.19, 7.22, 14.62], [0.74, 4.68, 16.94], [-2.18, 6.78, 18.9], [-0.71, 5.1, 20.78], [-0.72, 7.25, 22.7], [0.75, 5.56, 24.61], [-2.19, 7.71, 26.52], [-0.73, 6.01, 28.45], [-0.74, 8.63, 3.37], [-2.21, 10.31, 5.26], [-2.22, 8.14, 7.17], [-3.69, 9.82, 9.07], [-0.76, 7.64, 10.97], [-2.24, 9.33, 12.89], [-3.71, 11.09, 14.65], [-3.65, 10.66, 18.9], [-2.18, 8.94, 20.8], [-2.18, 11.1, 22.7], [-0.72, 9.4, 24.61], [-3.66, 11.55, 26.52], [-2.2, 9.86, 28.45], [3.67, 4.79, 3.37], [2.19, 6.47, 5.26], [2.19, 4.29, 7.17], [0.72, 5.97, 9.07], [3.65, 3.8, 10.98], [2.18, 5.47, 12.89], [0.73, 7.15, 14.59], [3.67, 4.72, 16.95], [0.76, 6.81, 18.89], [2.22, 5.1, 20.79], [2.22, 7.25, 22.7], [3.68, 5.56, 24.61], [0.74, 7.71, 26.52], [2.21, 6.01, 28.45], [2.2, 8.63, 3.37], [0.72, 10.31, 5.26], [0.72, 8.14, 7.17], [-0.75, 9.82, 9.07], [2.18, 7.64, 10.98], [0.71, 9.31, 12.89], [0.32, 9.15, 16.1], [2.36, 8.5, 17.09], [-0.71, 10.66, 18.86], [0.76, 8.94, 20.78], [0.75, 11.09, 22.7], [2.22, 9.4, 24.61], [-0.72, 11.55, 26.52], [0.74, 9.86, 28.45], [0.73, 12.48, 3.37], [-0.74, 14.16, 5.26], [-0.75, 11.99, 7.17], [-2.22, 13.66, 9.08], [0.71, 11.49, 10.99], [-0.76, 13.16, 12.94], [-2.23, 14.94, 14.66], [0.76, 12.41, 16.95], [-2.17, 14.48, 18.92], [-0.71, 12.78, 20.8], [-0.72, 14.94, 22.71], [0.75, 13.25, 24.61], [-2.19, 15.4, 26.52], [-0.73, 13.7, 28.45], [5.13, 8.63, 3.37], [3.66, 10.31, 5.26], [3.66, 8.14, 7.17], [2.19, 9.82, 9.08], [5.11, 7.65, 10.99], [3.63, 9.32, 12.93], [2.17, 11.1, 14.67], [5.16, 8.52, 16.98], [2.24, 10.64, 18.91], [3.69, 8.94, 20.81], [3.69, 11.1, 22.71], [5.15, 9.4, 24.61], [2.21, 11.55, 26.52], [3.68, 9.86, 28.45], [3.67, 12.48, 3.37], [2.19, 14.16, 5.26], [2.19, 11.99, 7.17], [0.71, 13.66, 9.08], [3.64, 11.49, 10.99], [2.17, 13.17, 12.9], [0.7, 14.94, 14.65], [3.68, 12.33, 16.96], [0.76, 14.48, 18.92], [2.22, 12.78, 20.79], [2.22, 14.94, 22.71], [3.68, 13.25, 24.61], [0.74, 15.4, 26.52], [2.21, 13.7, 28.45], [2.25, 0.83, 16.92]]}, "run_times": ["search for forms and paths on the learned potential PET-MAD (255 atoms): 12,267 s on 16 vCPUs (AMD EPYC).", "r²SCAN relaxations of forms, paths and saddles in the DFT code, 14 runs (255 atoms): 30 to 258 s each on one H100.", "force constants on the learned potential PET-MAD, from which DFT's optimiser starts, 13 runs (255 atoms): 91 to 476 s each on 8 vCPUs (AMD EPYC, Intel Xeon).", "search for forms and paths on the learned potential PET-MAD, 13 runs (127 to 255 atoms): 3 to 960 s each on 8 vCPUs (AMD EPYC, Intel Xeon).", "r²SCAN single point, with a search for lower electronic states, in the DFT code, 18 runs (127 to 255 atoms): 36 to 122 s each on one H100.", "PBEsol stresses of the perfect crystal, for its lattice, in the DFT code (2 atoms): 7 s on 16 vCPUs (AMD EPYC).", "PBEsol single point, with a search for lower electronic states, in the DFT code, 8 runs (127 to 255 atoms): 28 to 56 s each on one H100.", "RPBE stresses of the perfect crystal, for its lattice, in the DFT code (2 atoms): 10 s on 16 vCPUs (AMD EPYC).", "RPBE single point, with a search for lower electronic states, in the DFT code, 8 runs (127 to 255 atoms): 24 to 57 s each on one H100.", "r²SCAN single point, with a search for lower electronic states, in the DFT code (256 atoms): 68 s on one H200.", "PBEsol single point, with a search for lower electronic states, in the DFT code (256 atoms): 47 s on one H200.", "RPBE single point, with a search for lower electronic states, in the DFT code (256 atoms): 43 s on one H200.", "r²SCAN relaxations of forms, paths and saddles in the DFT code, 15 runs (127 atoms): 316 to 2,397 s each on 8 vCPUs (AMD EPYC 9755, Intel Xeon).", "r²SCAN single point, with a search for lower electronic states, in the DFT code (128 atoms): 491 s on 16 vCPUs (AMD EPYC).", "PBEsol single point, with a search for lower electronic states, in the DFT code (128 atoms): 308 s on 16 vCPUs (AMD EPYC).", "RPBE single point, with a search for lower electronic states, in the DFT code (128 atoms): 261 s on 16 vCPUs (AMD EPYC)."]}